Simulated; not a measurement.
{"formula": "InGa4Bi", "space_group": "P6/mmm", "property": "Bader charges", "method": {"name": "r²SCAN, with Bader's analysis of the density", "program": "our DFT code", "known_error": "In our tests on over 100 crystals, our DFT code's and VASP's mean charges of an element differed by 0.01 e in the median, and by about 0.3 e at most, in perchlorates, where our DFT code's match a calculation with all the electrons."}, "notes": ["A Bader charge is not an oxidation state: in a salt it's usually smaller, and in an alloy it also counts how the atoms share the space.", "Our own script averages the atoms' charges, and gives any maximum of the density on a bond between two like atoms of a non-metal or metalloid to those atoms.", "Electrons between the atoms, as in an electride, count as an atom's unless the density has a maximum there.", "The values leave out spin–orbit coupling."], "caution": "The crystal's structure or ground state is in some doubt; see the notes after the results.", "values": {"mean_charges_e": {"In": 0.32, "Ga": -0.11, "Bi": 0.1}, "mean_basin_volumes_Å3": {"In": 25.8, "Ga": 20.3, "Bi": 31.3}}, "structure": {"cell": {"a": 4.332, "c": 8.519}, "sites": [["In", "1a", 0, 0, 0], ["Ga", "4h", "1/3", "2/3", 0.2448], ["Bi", "1b", 0, 0, 0.5]], "relaxed_in": "r²SCAN", "starting_structure": "a calculated one from the Alexandria database"}, "ground_state": {"method": "r²SCAN", "program": "our DFT code", "energy_above_hull_meV_per_atom": 168, "magnetic_order": "none"}, "notes_on_the_results": {"notes": ["The remaining notes are on the crystal's structure and ground state.", "The crystal's relaxation moved far from the starting structure."]}, "run_times": {"this_property": ["Our DFT code, r²SCAN single point with Bader charges (6 atoms, 864 k-points): 20 s on 4 vCPUs (Intel Xeon)."]}}